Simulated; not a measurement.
{"formula": "V2C", "space_group": "Pnma", "property": "Bader charges", "method": {"name": "r²SCAN, with Bader's analysis of the density", "program": "our DFT code", "known_error": "In our tests on over 100 crystals, our DFT code's and VASP's mean charges of an element differed by 0.01 e in the median, and by about 0.3 e at most, in perchlorates, where our DFT code's match a calculation with all the electrons."}, "notes": ["A Bader charge is not an oxidation state: in a salt it's usually smaller, and in an alloy it also counts how the atoms share the space.", "Our own script averages the atoms' charges, and gives any maximum of the density on a bond between two like atoms of a non-metal or metalloid to those atoms.", "Electrons between the atoms, as in an electride, count as an atom's unless the density has a maximum there."], "structure": {"cell": {"a": 10.042, "b": 2.852, "c": 4.513}, "sites": [["V", "4c", 0.0465, 0.25, 0.2481], ["V", "4c", 0.2013, 0.25, 0.7294], ["C", "4c", 0.3738, 0.25, 0.4892]], "relaxed_in": "r²SCAN", "starting_structure": "a calculated one from the Alexandria database"}, "values": {"mean_charges_e": {"V": 0.94, "C": -1.87}, "mean_basin_volumes_Å3": {"V": 10.7, "C": 10.8}}, "ground_state": {"method": "r²SCAN", "program": "our DFT code", "energy_above_hull_meV_per_atom": 0, "magnetic_order": "none"}, "run_times": {"this_property": ["Our DFT code, r²SCAN single point with Bader charges (12 atoms, 672 k-points): 44 s on 4 vCPUs (AMD EPYC)."]}}